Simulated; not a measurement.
{"formula": "C6H5Ag2ClO5S", "space_group": "P2_1/c", "property": "one free layer's structure and bands, and the energy to peel it off the crystal", "method": {"name": "r²SCAN+rVV10, with HSE06 for the gap that is marked so", "program": "dft", "known_error": "In our tests its exfoliation energies lay within the wide scatter of measurements for three crystals and 35% under the one measurement for a fourth, the gaps of 11 monolayers were on average a fifth narrower than tunnelling spectra give on a substrate (which itself narrows them), and the ionisation energies of three dichalcogenides were within 0.15 eV of the usual values on a substrate, so that with the narrow gaps their affinities came out 0.4 to 0.6 eV too large, while wide-gap BN's ionisation energy was 1.5 eV too small. Those tests were all without HSE06."}, "notes": ["The layers touch through hydrogen atoms and may be held by hydrogen bonds, which hold none of the crystals in our tests.", "X lies along the layer's a, and Y along its b.", "The layer's values leave out spin–orbit coupling.", "The shortest contact between the crystal's layers is H–O.", "The layer was relaxed with about 14 Å of vacuum between its images, keeping its symmetry, and wasn't tested for distortions or unstable vibrations. Its cell is converged to about 0.3% by its stress, with any steps made between relaxations in fixed cells.", "The space group and the ground state are the bulk crystal's, as are the sizes of the errors in the later notes, though their warnings about the method hold for the layer too.", "The remaining notes are on the crystal's structure and ground state.", "r²SCAN+rVV10 puts Cu's and Ag's filled d levels too high, so such a compound's gap is typically 0.6 to 1.1 eV too narrow, and can close."], "caution": "Some of these results are doubtful; see the notes after them.", "structure": {"free_layer": {"layer_group_in_its_standard_setting": "p2_1/b11", "cell": {"a": 9.121, "b": 10.617, "gamma": 90.0}, "columns": ["element", "x", "y", "height_Å"], "atoms": [["Ag", 0.3423, 0.6495, -2.088], ["Ag", 0.8423, 0.8505, -2.088], ["Ag", 0.4374, 0.3619, -0.595], ["Ag", 0.9374, 0.1381, -0.595], ["Ag", 0.0626, 0.8619, 0.595], ["Ag", 0.5626, 0.6381, 0.595], ["Ag", 0.1577, 0.1495, 2.088], ["Ag", 0.6577, 0.3505, 2.088], ["H", 0.4494, 0.7019, -4.654], ["H", 0.9494, 0.7981, -4.654], ["H", 0.341, 0.8112, -4.201], ["H", 0.841, 0.6888, -4.201], ["H", 0.4467, 0.0332, -3.723], ["H", 0.9467, 0.4668, -3.723], ["H", 0.0704, 0.6558, -1.046], ["H", 0.5704, 0.8442, -1.046], ["H", 0.1558, 0.308, -0.269], ["H", 0.6558, 0.192, -0.269], ["H", 0.3442, 0.808, 0.269], ["H", 0.8442, 0.692, 0.269], ["H", 0.4296, 0.1558, 1.046], ["H", 0.9296, 0.3442, 1.046], ["H", 0.0533, 0.5332, 3.723], ["H", 0.5533, 0.9668, 3.723], ["H", 0.159, 0.3112, 4.201], ["H", 0.659, 0.1888, 4.201], ["H", 0.0506, 0.2019, 4.654], ["H", 0.5506, 0.2981, 4.654], ["C", 0.4427, 0.0638, -2.692], ["C", 0.9427, 0.4362, -2.692], ["C", 0.0625, 0.379, -2.103], ["C", 0.5625, 0.121, -2.103], ["C", 0.3161, 0.0429, -1.945], ["C", 0.8161, 0.4571, -1.945], ["C", 0.0569, 0.3406, -0.768], ["C", 0.5569, 0.1594, -0.768], ["C", 0.305, 0.0786, -0.586], ["C", 0.805, 0.4214, -0.586], ["C", 0.429, 0.1389, -0.025], ["C", 0.929, 0.3611, -0.025], ["C", 0.071, 0.6389, 0.025], ["C", 0.571, 0.8611, 0.025], ["C", 0.195, 0.5786, 0.586], ["C", 0.695, 0.9214, 0.586], ["C", 0.4431, 0.8406, 0.768], ["C", 0.9431, 0.6594, 0.768], ["C", 0.1839, 0.5429, 1.945], ["C", 0.6839, 0.9571, 1.945], ["C", 0.4375, 0.879, 2.103], ["C", 0.9375, 0.621, 2.103], ["C", 0.0573, 0.5638, 2.692], ["C", 0.5573, 0.9362, 2.692], ["O", 0.2109, 0.9307, -4.058], ["O", 0.7109, 0.5693, -4.058], ["O", 0.4182, 0.7527, -3.911], ["O", 0.9182, 0.7473, -3.911], ["O", 0.0378, 0.0331, -2.558], ["O", 0.5378, 0.4669, -2.558], ["O", 0.1614, 0.8411, -1.857], ["O", 0.6614, 0.6589, -1.857], ["O", 0.3114, 0.5546, -0.148], ["O", 0.8114, 0.9454, -0.148], ["O", 0.1886, 0.0546, 0.148], ["O", 0.6886, 0.4454, 0.148], ["O", 0.3386, 0.3411, 1.857], ["O", 0.8386, 0.1589, 1.857], ["O", 0.4622, 0.5331, 2.558], ["O", 0.9622, 0.9669, 2.558], ["O", 0.0818, 0.2527, 3.911], ["O", 0.5818, 0.2473, 3.911], ["O", 0.2891, 0.4307, 4.058], ["O", 0.7891, 0.0693, 4.058], ["S", 0.1715, 0.9568, -2.671], ["S", 0.6715, 0.5432, -2.671], ["S", 0.3285, 0.4568, 2.671], ["S", 0.8285, 0.0432, 2.671], ["Cl", 0.2252, 0.3623, -2.985], ["Cl", 0.7252, 0.1377, -2.985], ["Cl", 0.2748, 0.8623, 2.985], ["Cl", 0.7748, 0.6377, 2.985]], "relaxed_in": "r²SCAN+rVV10"}, "bulk_crystal": {"cell": {"a": 9.465, "b": 10.874, "c": 9.112, "beta": 100.55}, "sites": [["Ag", "4e", 0.0619, 0.1379, 0.4504], ["Ag", "4e", 0.2568, 0.6166, 0.881], ["H", "4e", -0.0051, 0.1974, 0.1461], ["H", "4e", 0.1358, 0.6608, 0.6115], ["H", "4e", 0.3749, 0.0401, 0.0283], ["H", "4e", 0.4637, 0.7174, 0.3677], ["H", "4e", 0.4528, 0.1553, 0.6107], ["C", "4e", 0.0218, 0.6402, 0.5831], ["C", "4e", 0.0435, 0.0812, 0.8083], ["C", "4e", 0.0524, 0.1632, 0.0614], ["C", "4e", 0.189, 0.0466, 0.8538], ["C", "4e", 0.1961, 0.1272, 0.1001], ["C", "4e", 0.2642, 0.0691, 0.9976], ["O", "4e", 0.0303, 0.5591, 0.8264], ["O", "4e", 0.1983, 0.6361, 0.1702], ["O", "4e", 0.291, 0.0615, 0.6075], ["O", "4e", 0.4238, 0.559, 0.3127], ["O", "4e", 0.4679, 0.7023, 0.9167], ["S", "4e", 0.2826, 0.5275, 0.2287], ["Cl", "4e", 0.2888, 0.1534, 0.2808]], "relaxed_in": "r²SCAN+rVV10", "starting_structure": "a measured one from the Crystallography Open Database"}}, "values": {"exfoliation_energy_meV_per_Å2": null, "exfoliation_energy_without_relaxing_the_layer_meV_per_Å2": 27.7, "layer_band_gap_eV": null, "layer_spacing_in_the_crystal_Å": 9.31, "shortest_contact_between_layers_Å": 1.84}, "ground_state": {"method": "r²SCAN+rVV10", "program": "dft", "energy_above_hull_meV_per_atom": 281, "magnetic_order": "none"}, "notes_on_the_results": {"notes": ["As the free layer relaxes it breaks or forms bonds (Ag–O goes from 3.29 to 2.63 Å), so it's no longer the crystal's layer. So the relaxed layer's figures are unreliable, and none is given as a value. Its structure is given as its runs left it.", "The layer changes its shape when it's freed, with atoms moving by up to 1.6 Å.", "The layer's gap comes out indirect, with its valence top at Γ and its conduction bottom at a point 0.7 of the way from Γ to X, but by under 0.1 eV, too little for the method to settle.", "In HSE06, by the DFT code, at the same positions and without spin–orbit coupling, the layer's gap is 3.85 eV, direct or nearly so. The crystal's gap in HSE06 is 3.60 eV."]}, "run_times": {"this_property": ["r²SCAN+rVV10 single point, 20 runs (80 atoms): from 10 s to 35 s (both of those: 3×3×3 k-mesh) on 16 vCPUs, summing to 6.0 min.", "r²SCAN+rVV10 relaxation in a fixed cell, 9 runs (80 atoms): from 29 s (9 k-points, cell with vacuum, 9 steps) to 7.6 min (9 k-points, cell with vacuum, 15 steps) on 16 vCPUs, summing to 21 min.", "r²SCAN+rVV10 single point with band energies, 3 runs (80 atoms, 9 k-points, cell with vacuum): from 40 s (bands at 20 k-points) to 89 s (bands at 32 k-points) on 16 vCPUs, summing to 3.0 min.", "HSE06 single point with band energies, 2 runs (80 atoms): 25 s (8 k-points, bands at 1 k-point) and 3.1 min (4 k-points, bands at 2 k-points, cell with vacuum) on 32 vCPUs.", "Together these used 9.9 vCPU-hours."]}}